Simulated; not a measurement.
{"formula": "Ba2Al7Ge", "space_group": "P-4m2", "property": "Bader charges", "method": {"name": "r²SCAN, with Bader's analysis of the density", "program": "our DFT code", "known_error": "In our tests on over 100 crystals, our DFT code's and VASP's mean charges of an element differed by 0.01 e in the median, and by about 0.3 e at most, in perchlorates, where our DFT code's match a calculation with all the electrons."}, "notes": ["Sites are numbered by element in the order of the structure's list, and are given only where an element's atoms differ by 0.05 e or more.", "A Bader charge is not an oxidation state: in a salt it's usually smaller, and in an alloy it also counts how the atoms share the space.", "Our own script averages the atoms' charges, and gives any maximum of the density on a bond between two like atoms of a non-metal or metalloid to those atoms.", "Electrons between the atoms, as in an electride, count as an atom's unless the density has a maximum there."], "structure": {"cell": {"a": 4.63, "c": 11.027}, "sites": [["Ba", "2g", 0, 0.5, 0.2533], ["Al", "1a", 0, 0, 0], ["Al", "1b", 0.5, 0.5, 0], ["Al", "1c", 0.5, 0.5, 0.5], ["Al", "2g", 0, 0.5, 0.624], ["Al", "2g", 0, 0.5, 0.869], ["Ge", "1d", 0, 0, 0.5]], "relaxed_in": "r²SCAN", "starting_structure": "a calculated one from the Alexandria database"}, "values": {"mean_charges_e": {"Ba": 1.18, "Al": -0.14, "Ge": -1.4}, "charges_of_unlike_sites_e": {"Al1": -0.18, "Al2": -0.19, "Al3": -0.21, "Al4": 0.17, "Al5": -0.36}, "mean_basin_volumes_Å3": {"Ba": 26.7, "Al": 22.0, "Ge": 29.3}}, "ground_state": {"method": "r²SCAN", "program": "our DFT code", "energy_above_hull_meV_per_atom": 43, "magnetic_order": "none"}, "run_times": {"this_property": ["Our DFT code, r²SCAN single point with Bader charges (10 atoms, 384 k-points): 20 s on 4 vCPUs (AMD EPYC)."]}}